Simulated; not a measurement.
{"formula": "DyPaMoO6", "space_group": "P4_2nm", "property": "magnetic ground state among collinear orders", "method": {"name": "r²SCAN", "program": "our DFT code", "known_error": "On insulators without a U in our tests, it told rightly whether a magnet has a net moment or is an antiferromagnet in 124 of 135, missed measured ordered moments by 0.4 μB on average, and gave an order to 9 of 22 that really have none. Its competing phases and elements may have used any of our builds. Put on one zero, their energies agreed within 0.13 meV per atom in nine of ten, but about one magnetic run in fifty ended in another state."}, "notes": ["The moments are spins alone, and a site's is that within a sphere whose radius is about 0.4 of its atom's shortest bond. That holds only a third to three quarters of a 4d or 5d ion's spin.", "A label such as O1 counts that element's sites, in the structure's order.", "The values with spin–orbit coupling rest on a further run, with no atom moved and the spins started along c. All the others leave it out. That run, and the one without it on the same k-points, are VASP's in r²SCAN, since our DFT code can't add it with our PAW files that hold 4f electrons in the core. VASP's hold them there too.", "Few compounds of Pa have been made, so a missing competing phase is likelier than usual.", "Dy is calculated as trivalent, with its 4f electrons held in the core, so their moment and levels are left out. Its PAW file is pslibrary's, regenerated with an added f projector that was set by agreement with VASP.", "The ground state's values with spin–orbit coupling are our DFT code's without it, plus the changes that VASP finds in r²SCAN, since our DFT code can't add it with our PAW files that hold 4f electrons in the core."], "caution": "Some of these results are doubtful; see the notes after them.", "structure": {"cell": {"a": 4.958, "c": 10.17}, "sites": [["Dy", "2a", 0, 0, 0], ["Pa", "2a", 0, 0, 0.335], ["Mo", "2a", 0, 0, 0.6676], ["O", "4c", 0.1827, 0.1827, 0.5108], ["O", "4c", 0.192, 0.192, 0.8233], ["O", "4c", 0.2108, 0.2108, 0.174]], "relaxed_in": "r²SCAN", "starting_structure": "a calculated one from the Alexandria database"}, "values": {"magnetic_order_without_4f_moments": "ferromagnetic", "kind_of_order_is_decided_in_this_method": false, "net_moment_without_4f_moments_μB_per_formula_unit": 2.0, "magnetisation_without_4f_moments_T": 0.19, "site_moments_without_4f_moments_μB": {"Pa": 0.08, "Mo": 1.04, "O1": 0.03, "O2": 0.02}, "with_spin_orbit": {"sizes_of_spin_moments_without_4f_moments_μB": {"Mo": 1.03}, "net_spin_moment_without_4f_moments_μB_per_formula_unit": 1.99}, "without_it_on_the_same_k_points": {"sizes_of_spin_moments_without_4f_moments_μB": {"Mo": 1.04}, "net_spin_moment_without_4f_moments_μB_per_formula_unit": 2.0}, "list_of_orders_from_another_structure_or_filling": [{"order": "spins opposed in half of the Mo–Mo pairs at 4.96 Å and half at 6.17 Å", "energy_meV_per_magnetic_atom": -5.5}, {"order": "spins opposed in all of the Mo–Mo pairs at 4.96 Å and half at 6.17 Å", "energy_meV_per_magnetic_atom": -2.0}, {"order": "spins opposed in none of the Mo–Mo pairs at 4.96 Å and all at 6.17 Å", "energy_meV_per_magnetic_atom": -0.9}, {"order": "spins opposed in none of the Mo–Mo pairs at 4.96 Å and half at 6.17 Å", "energy_meV_per_magnetic_atom": -0.4}, {"order": "parallel spins", "energy_meV_per_magnetic_atom": 0}]}, "ground_state": {"method": "r²SCAN", "program": "our DFT code", "energy_above_hull_meV_per_atom": 198}, "notes_on_the_results": {"notes": ["By their coarse meshes of k-points, the list's energies can be several meV off.", "The runs in the list of orders had another structure, spin state or filling of the orbitals than the ground state, so their energies don't measure the coupling of its spins.", "The magnetic order is undecided, since an order that lay near or below parallel spins in rougher runs has no final run on this structure. The values are for the lowest that has one.", "This is the lowest state found from eight collinear starts. The list's distances and energies, per Mo, are from rougher runs with fewer k-points, on the structure to which parallel spins first relaxed. With the two compared states relaxed and with the full k-points, the best other state lies 4.1 meV per Mo higher. The list leaves out further states, from +3.1 up.", "Parallel spins gain 69 meV per Mo by a distortion that changes the crystal's symmetry, to which an opposed order led.", "A distortion to a lower symmetry strains the crystal by up to 0.6% and shifts atoms by up to 0.05 Å, which is averaged out in the structure that is given. Before that averaging, Mo has 6 O at 1.99 to 2.11 Å.", "Another order, which lay 2.0 meV per Mo below parallel spins in the rougher runs, has no final run on this state's structure. So their lead may be smaller.", "The ground state's band edges weren't searched for again with spin–orbit coupling, so its gap with that may be too wide.", "Without a U, the gap in r²SCAN of a compound with moments on an open d shell can be several times too narrow."]}}